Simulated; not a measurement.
{"formula": "La4RuIn2", "space_group": "P2_1/m", "property": "electric field gradients and quadrupole couplings", "method": {"name": "r²SCAN", "program": "dft", "known_error": "In our tests on 74 crystals, 83 quadrupole couplings of various elements lay typically 10% from the measured ones, and within 25% four times in five, though small ones can be far off."}, "notes": ["The gradients are for atoms at rest. Vzz is the tensor's principal value of largest size. A coupling is the size of eQVzz/h, for the isotope's tabulated quadrupole moment Q (Stone, IAEA, INDC(NDS)-0833, 2021). A site's number counts its element's sites in the structure's order.", "Spin–orbit coupling is left out, which can move the gradients at and beside In. In our tests it moved some heavy elements' by next to nothing, and Bi's in Bi₂Se₃ by over half.", "At La1, La2, La3 and Ru, a coarser mesh of k-points may change the gradient by up to a quarter, or by 0.04 × 10²¹ V/m² where it is small."], "caution": "Some of these results are doubtful; see the notes after them.", "structure": {"cell": {"a": 7.536, "b": 7.192, "c": 8.637, "beta": 112.62}, "sites": [["La", "2e", 0.1843, 0.25, 0.3347], ["La", "2e", 0.7934, 0.25, 0.9156], ["La", "4f", 0.368, 0.5173, 0.698], ["Ru", "2e", 0.5992, 0.25, 0.6103], ["In", "2e", 0.2736, 0.25, 0.985], ["In", "2e", 0.9764, 0.25, 0.6203]], "relaxed_in": "r²SCAN", "starting_structure": "a calculated one from the Alexandria database"}, "values": {"sites": {"La1": {"Vzz_1e21_V_per_m2": -12.3, "asymmetry": 0.99, "isotope": "139La", "quadrupole_coupling_size_MHz": 61.0, "highest_NQR_line_MHz": 11.7}, "La2": {"Vzz_1e21_V_per_m2": 23.8, "asymmetry": 0.16, "isotope": "139La", "quadrupole_coupling_size_MHz": 119, "highest_NQR_line_MHz": 25.4}, "La3": {"Vzz_1e21_V_per_m2": 12.7, "asymmetry": 0.71, "isotope": "139La", "quadrupole_coupling_size_MHz": 63.2, "highest_NQR_line_MHz": 12.8}, "Ru": {"Vzz_1e21_V_per_m2": 16.7, "asymmetry": 0.47, "isotope": "101Ru", "quadrupole_coupling_size_MHz": 185, "highest_NQR_line_MHz": 53.4}, "In1": {"Vzz_1e21_V_per_m2": -5.32, "asymmetry": 0.78, "Vzz_axis": "towards a neighbouring La", "isotope": "115In", "quadrupole_coupling_size_MHz": 99.4, "highest_NQR_line_MHz": 15.7}, "In2": {"Vzz_1e21_V_per_m2": -13.9, "asymmetry": 0.29, "Vzz_axis": "along a (towards a neighbouring Ru)", "isotope": "115In", "quadrupole_coupling_size_MHz": 260, "highest_NQR_line_MHz": 43.1}}}, "ground_state": {"method": "r²SCAN", "program": "dft", "energy_above_hull_meV_per_atom": 76, "magnetic_order": "none"}, "notes_on_the_results": {"notes": ["By Löwdin's projections, In1's p orbital along the axis of Vzz holds 0.85 electrons, and the two across it 0.82 each on average; In2's p orbital along the axis of Vzz holds 0.81 electrons, and the two across it 0.73 each on average. These counts move charge from anions to cations, so they compare only between sites with like neighbours, and to about 0.03 electron. In our tests an imbalance of under 0.2 electron followed the gradient poorly.", "Where the asymmetry is near 1, Vzz's sign and axis say little."]}, "run_times": {"this_property": ["r²SCAN single point with electric field gradients, 2 runs (14 atoms): 26 s (252 k-points) and 37 s (440 k-points) on 16 vCPUs (Intel Xeon).", "r²SCAN single point (14 atoms, 252 k-points): 43 s on 16 vCPUs (Intel Xeon).", "Together these used 28 vCPU-minutes."]}}